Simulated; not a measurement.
{"formula": "Sr3MnHf2O9", "space_group": "P-3m1", "property": "band gap and magnetic moments under pressure", "method": {"name": "r²SCAN+U (U = 1.7 eV on Mn), from cells of slightly less and more volume with the shape and atoms relaxed, at 0 K", "program": "dft", "known_error": "In our tests of r²SCAN on nine mostly stiff crystals without moments, the gap's dE/d ln V was on average 1.0 eV from the measured one and its dE/dP 7 meV per GPa, though a soft crystal's error per GPa can be many times that, and those tests say nothing of a magnet's slopes."}, "notes": ["The slopes leave out spin–orbit coupling, which can change them.", "The remaining notes are on the crystal's structure and ground state.", "In our tests on oxides, the gap in r²SCAN with a U missed measured ones by 0.5 eV on average, and was about as often too wide as too narrow.", "r²SCAN+U can choose the wrong magnetic order, or give one to a crystal that really has none."], "structure": {"cell": {"a": 5.658, "c": 6.942}, "sites": [["Sr", "1a", 0, 0, 0], ["Sr", "2d", "1/3", "2/3", 0.3374], ["Mn", "1b", 0, 0, 0.5], ["Hf", "2d", "1/3", "2/3", 0.8236], ["O", "3e", 0.5, 0, 0], ["O", "6i", 0.1594, 0.8406, 0.6571]], "relaxed_in": "r²SCAN+U (U = 1.7 eV on Mn)", "starting_structure": "a calculated one from the Alexandria database"}, "values": {"gap_slope_with_pressure_meV_per_GPa": 50.8, "gap_slope_with_log_volume_eV": -9.01, "least_direct_gap_slope_with_log_volume_eV": -9.28, "log_moment_slope_with_log_volume": 0.52, "hydrostatic_bulk_modulus_GPa": 177}, "ground_state": {"method": "r²SCAN+U", "program": "dft", "energy_above_hull_meV_per_atom": 18, "band_gap_eV": 2.83, "band_gap_with_spin_orbit_eV": 2.81, "magnetic_order": "antiferromagnetic"}, "notes_on_the_results": {"notes": ["With 2% less and more volume (steps of 0.02 in ln V), and the shape and atoms relaxed, in the same magnetic order, the pressure changes by +3.71 and −3.39 GPa, which is a bulk modulus of 177 GPa. Each 1% of volume changes a by 0.33% and c by 0.35%.", "The r²SCAN+U gap changes by +181 meV when squeezed and by −179 meV when stretched, so dE/d ln V is −9.01 eV and dE/dP is 50.8 meV per GPa.", "The least direct gap changes by +187 meV when squeezed and by −184 meV when stretched, so its dE/d ln V is −9.28 eV and its dE/dP is 52.3 meV per GPa.", "The integral of the spin density's size, which is 0.23 μB per atom, changes by −0.98% when squeezed and by +1.10% when stretched, so d ln m/d ln V is 0.52."]}, "run_times": {"this_property": ["r²SCAN+U relaxation in a fixed cell, 7 runs (30 atoms, 96 k-points, spin-polarised): from 55 s (2 steps) to 1.9 min (5 steps) on 16 vCPUs, summing to 8.9 min.", "r²SCAN+U single point with band energies, 3 runs (30 atoms, 96 k-points, bands at 34 k-points, spin-polarised): 34 to 59 s each on 16 vCPUs (AMD EPYC), summing to 2.4 min.", "Together these used 3.0 vCPU-hours."]}}